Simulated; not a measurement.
{"material": "amorphous Ti₀.₈Al₀.₂O₁.₉ on GaAs", "family": "amorphous insulators on silicon, germanium and other cubic channels", "design": {"channel": "GaAs", "host": "Ti", "guest": "Al", "share": 0.2, "nitrogen": 0}, "what": "one periodic stack of amorphous Ti₀.₈Al₀.₂O₁.₉ and GaAs(001), with two interfaces", "formula": "Al10Ga48Ti40As40O107", "method": "A stack is periodic, with two abrupt interfaces on GaAs(001), and has no native oxide, interlayer, hydrogen or fixed charge. Both of the channel's faces end in Ga. The insulator has just enough extra anions to take the electrons of the faces' cut bonds. The insulator was melted and quenched between the faces by the learned potential PET-MAD, with every mass set to 25 u, under restraints that keep the channel whole, its back bonds free of anions, the anions apart and the film unpolarised. Then r²SCAN relaxed it for up to about eight steps at one k-point, with the channel's inner planes held, and lined up the two sides by the potentials at their atoms. The insulator's edges are medians over 6 cells of the glass alone, which PET-MAD quenched and r²SCAN relaxed. They are from PBE0 with 1/ε∞ of exact exchange, in one snapshot of PET-MAD's zero-point and 300 K vibrations. The channel's edges are HSE06's at r²SCAN's lattice, with the valence edge raised as spin–orbit coupling raises r²SCAN's. The code is our DFT code, but for the channel's lattice and spin–orbit shift and the glass's ε∞, which are VASP's.", "check_against_measurements": {"summary": "This method failed its check, against internal photoemission from one group on 12 channels and photoemission from seven groups on silicon. Between channels, a change in the insulator's conduction edge over the channel's valence edge was 0.68 eV off (root mean square), where 0.5 was allowed and predicting no change gives 0.70. A change of insulator was 0.69 eV off for electrons, against 0.64, and 0.87 for holes, against 0.92. Without silica, both were about twice as far off as predicting no change. Against internal photoemission, the conduction edges of insulators other than silica lay 0.5 eV too low on silicon, on average, and 0.5 eV too high on germanium. Barriers for holes were 0.7 eV too high on average, and Al₂O₃'s and HfO₂'s on silicon 0.9 to 2.3 eV too high. Nine of the alloy channels weren't compared, SiGe among them. The channel's gap, which the barrier for electrons subtracts, is unchecked, as are the density, the permittivity and the bonds.", "properties": {}}, "caveats": ["The potential feels no long-range field, and it sets where the ions near the interface end up, and so the interface's dipole. Melting eight pairs again in r²SCAN moved their mean barriers by up to 0.7 eV, and the standard errors leave that out.", "A stack has a gap if r²SCAN gives it over 0.3 eV at its one k-point. The others are averaged in, and the mean is unsound if they are the majority.", "By our own rule, a cell is partly crystallised if its cations' strongest Bragg peak is over half a perfect crystal's. Glassy ones have 0.15 to 0.4 of it, and some lie between.", "The hybrid's gaps of these glasses can miss those of real films by about 2 eV either way. Silica's is 9.9 eV against a measured 8.9 (Afanas'ev and Stesmans, 2000)."], "this_stack": {"electron_barrier_ev": 0.773, "hole_barrier_ev": 2.713, "r2scan_gap_at_one_k_point_ev": 1.423}, "mean_of_all_stacks": {"electron_barrier_ev": 0.835, "hole_barrier_ev": 2.652, "percent_with_a_gap": 100.0}, "partly_crystallised": false, "strongest_bragg_peak_of_the_cations": 0.21, "mean_atom_of_the_channel_faces": {"bonds_to_insulator_anions": 2.062, "bonds_to_insulator_cations": 0.312, "bonds_along_the_face": 0.0, "share_with_under_four_bonds": 0.0}, "largest_force_left_ev_angstrom": 0.115, "quench_ps": 13.8, "structure_from_learned_potential": {"lattice_angstrom": [[11.336, 0.0, 0.0], [0.0, 11.336, 0.0], [0.0, 0.0, 32.768]], "sites_fractional": [["Ga", 0.9813, 0.9649, 0.4253], ["Ga", 0.2372, 0.2763, 0.4278], ["Ga", 0.9662, 0.4767, 0.426], ["Ga", 0.2772, 0.743, 0.4424], ["Ga", 0.5307, 0.0409, 0.4412], ["Ga", 0.7517, 0.2525, 0.4251], ["Ga", 0.4784, 0.4586, 0.4527], ["Ga", 0.7303, 0.7604, 0.425], ["As", 0.115, 0.3846, 0.3823], ["As", 0.3703, 0.1285, 0.3954], ["As", 0.1385, 0.8602, 0.3921], ["As", 0.3769, 0.6057, 0.3948], ["As", 0.6089, 0.3753, 0.3909], ["As", 0.879, 0.1187, 0.3867], ["As", 0.6046, 0.8914, 0.3886], ["As", 0.858, 0.6225, 0.3877], ["Ga", 0.9984, 0.2457, 0.3437], ["Ga", 0.2508, 0.9977, 0.3484], ["Ga", 0.0005, 0.7462, 0.3473], ["Ga", 0.2542, 0.5069, 0.3451], ["Ga", 0.4955, 0.2469, 0.347], ["Ga", 0.7458, 0.997, 0.3454], ["Ga", 0.4879, 0.7439, 0.3487], ["Ga", 0.7388, 0.4925, 0.3456], ["As", 0.125, 0.125, 0.3027], ["As", 0.375, 0.375, 0.3027], ["As", 0.125, 0.625, 0.3027], ["As", 0.375, 0.875, 0.3027], ["As", 0.625, 0.125, 0.3027], ["As", 0.875, 0.375, 0.3027], ["As", 0.625, 0.625, 0.3027], ["As", 0.875, 0.875, 0.3027], ["Ga", 0.0, 0.0, 0.2595], ["Ga", 0.25, 0.25, 0.2595], ["Ga", 0.0, 0.5, 0.2595], ["Ga", 0.25, 0.75, 0.2595], ["Ga", 0.5, 0.0, 0.2595], ["Ga", 0.75, 0.25, 0.2595], ["Ga", 0.5, 0.5, 0.2595], ["Ga", 0.75, 0.75, 0.2595], ["As", 0.125, 0.375, 0.2162], ["As", 0.375, 0.125, 0.2162], ["As", 0.125, 0.875, 0.2162], ["As", 0.375, 0.625, 0.2162], ["As", 0.625, 0.375, 0.2162], ["As", 0.875, 0.125, 0.2162], ["As", 0.625, 0.875, 0.2162], ["As", 0.875, 0.625, 0.2162], ["Ga", 0.0, 0.25, 0.173], ["Ga", 0.25, 0.0, 0.173], ["Ga", 0.0, 0.75, 0.173], ["Ga", 0.25, 0.5, 0.173], ["Ga", 0.5, 0.25, 0.173], ["Ga", 0.75, 0.0, 0.173], ["Ga", 0.5, 0.75, 0.173], ["Ga", 0.75, 0.5, 0.173], ["As", 0.125, 0.125, 0.1297], ["As", 0.375, 0.375, 0.1297], ["As", 0.125, 0.625, 0.1297], ["As", 0.375, 0.875, 0.1297], ["As", 0.625, 0.125, 0.1297], ["As", 0.875, 0.375, 0.1297], ["As", 0.625, 0.625, 0.1297], ["As", 0.875, 0.875, 0.1297], ["Ga", 0.0053, 0.9958, 0.0852], ["Ga", 0.2457, 0.2516, 0.0852], ["Ga", 0.9998, 0.5018, 0.0864], ["Ga", 0.2439, 0.7572, 0.0838], ["Ga", 0.4922, 0.0086, 0.0863], ["Ga", 0.7514, 0.2491, 0.0875], ["Ga", 0.4997, 0.5049, 0.0887], ["Ga", 0.745, 0.7554, 0.087], ["As", 0.1159, 0.3755, 0.0424], ["As", 0.3637, 0.1231, 0.0397], ["As", 0.115, 0.8728, 0.0347], ["As", 0.3857, 0.638, 0.0459], ["As", 0.6265, 0.3804, 0.0467], ["As", 0.8801, 0.1278, 0.0464], ["As", 0.6294, 0.8958, 0.0451], ["As", 0.8677, 0.6269, 0.0447], ["Ga", 0.991, 0.2423, 0.9966], ["Ga", 0.2018, 0.0368, 0.9925], ["Ga", 0.9475, 0.7634, 0.9945], ["Ga", 0.2693, 0.4917, 0.0107], ["Ga", 0.4846, 0.2719, 0.007], ["Ga", 0.7782, 0.9931, 0.001], ["Ga", 0.52, 0.7635, 0.0038], ["Ga", 0.7243, 0.5241, 0.0023], ["Ti", 0.7295, 0.2462, 0.9418], ["O", 0.6018, 0.5417, 0.5541], ["O", 0.5196, 0.1202, 0.6298], ["Ti", 0.449, 0.4535, 0.5696], ["O", 0.669, 0.1389, 0.4573], ["O", 0.6785, 0.621, 0.7506], ["O", 0.3528, 0.9588, 0.7541], ["Ti", 0.4789, 0.7302, 0.5983], ["O", 0.2717, 0.611, 0.6627], ["O", 0.2047, 0.6094, 0.9786], ["O", 0.4354, 0.3288, 0.6098], ["Ti", 0.7624, 0.6895, 0.6434], ["O", 0.6913, 0.2925, 0.7881], ["O", 0.2687, 0.9329, 0.6789], ["O", 0.0319, 0.0921, 0.8102], ["Ti", 0.0131, 0.1877, 0.7692], ["O", 0.081, 0.3334, 0.5422], ["Ti", 0.9619, 0.4609, 0.8169], ["Ti", 0.2751, 0.3355, 0.7468], ["O", 0.9641, 0.0063, 0.6479], ["Ti", 0.1138, 0.5838, 0.9369], ["Ti", 0.6382, 0.4018, 0.668], ["O", 0.1797, 0.8046, 0.8112], ["Ti", 0.3808, 0.55, 0.6947], ["Ti", 0.3714, 0.0298, 0.5283], ["O", 0.5169, 0.7067, 0.8798], ["O", 0.5969, 0.0914, 0.7385], ["O", 0.6917, 0.0449, 0.8149], ["O", 0.975, 0.7786, 0.8646], ["O", 0.0709, 0.5598, 0.7938], ["O", 0.9606, 0.7506, 0.5108], ["O", 0.6336, 0.6545, 0.9859], ["O", 0.45, 0.6718, 0.7885], ["Ti", 0.7154, 0.1491, 0.7711], ["O", 0.7679, 0.5202, 0.6482], ["O", 0.7941, 0.7328, 0.695], ["O", 0.3747, 0.8184, 0.6295], ["O", 0.5902, 0.8563, 0.7581], ["Ti", 0.1097, 0.8732, 0.5155], ["O", 0.7564, 0.4806, 0.9495], ["O", 0.855, 0.8775, 0.9733], ["Ti", 0.2345, 0.7658, 0.6729], ["Ti", 0.2449, 0.0632, 0.7133], ["O", 0.3029, 0.51, 0.7463], ["O", 0.0064, 0.9612, 0.4835], ["O", 0.3716, 0.4054, 0.8954], ["O", 0.7589, 0.6904, 0.9035], ["Ti", 0.6813, 0.4464, 0.7647], ["Ti", 0.8997, 0.4344, 0.672], ["O", 0.3143, 0.4294, 0.5421], ["O", 0.2718, 0.0088, 0.9441], ["O", 0.1009, 0.1482, 0.9762], ["Ti", 0.0026, 0.3431, 0.9014], ["O", 0.927, 0.2716, 0.6777], ["Ti", 0.2629, 0.3504, 0.8547], ["O", 0.3167, 0.3772, 0.6869], ["O", 0.1009, 0.7856, 0.6453], ["O", 0.0622, 0.5769, 0.5551], ["Ti", 0.4822, 0.8876, 0.8885], ["O", 0.8669, 0.9895, 0.8702], ["O", 0.5193, 0.4965, 0.6662], ["Ti", 0.2411, 0.3142, 0.5133], ["Ti", 0.6023, 0.6773, 0.9276], ["O", 0.377, 0.3897, 0.9849], ["O", 0.4897, 0.902, 0.828], ["O", 0.0682, 0.8987, 0.5677], ["Ti", 0.388, 0.9878, 0.6382], ["O", 0.1046, 0.3891, 0.8554], ["Ti", 0.3941, 0.2639, 0.6609], ["Al", 0.0047, 0.0618, 0.862], ["Al", 0.055, 0.6295, 0.5047], ["O", 0.951, 0.7471, 0.7623], ["O", 0.1212, 0.2611, 0.4719], ["O", 0.4519, 0.6889, 0.7076], ["O", 0.4892, 0.7847, 0.5467], ["O", 0.3818, 0.0051, 0.5821], ["O", 0.5057, 0.0286, 0.4967], ["O", 0.7548, 0.8003, 0.821], ["O", 0.8637, 0.1307, 0.7452], ["O", 0.4112, 0.5865, 0.596], ["O", 0.1815, 0.74, 0.7259], ["Ti", 0.8999, 0.1158, 0.6841], ["O", 0.2828, 0.0434, 0.8271], ["Ti", 0.1023, 0.7053, 0.7717], ["O", 0.5197, 0.5361, 0.9275], ["O", 0.8937, 0.292, 0.9526], ["O", 0.8587, 0.4118, 0.5369], ["O", 0.8697, 0.7739, 0.6139], ["O", 0.6641, 0.7284, 0.4746], ["O", 0.128, 0.3014, 0.7523], ["Ti", 0.5847, 0.2282, 0.5924], ["O", 0.9929, 0.1963, 0.8866], ["O", 0.5145, 0.8089, 0.9472], ["O", 0.0918, 0.0885, 0.7236], ["Al", 0.7244, 0.0551, 0.8696], ["O", 0.0275, 0.5026, 0.4766], ["O", 0.9396, 0.5407, 0.7104], ["O", 0.3139, 0.5415, 0.8394], ["O", 0.5461, 0.2645, 0.686], ["O", 0.5618, 0.2917, 0.9543], ["O", 0.6744, 0.1318, 0.5603], ["O", 0.8309, 0.5196, 0.7892], ["O", 0.2551, 0.2087, 0.8808], ["O", 0.2474, 0.9486, 0.5078], ["O", 0.6576, 0.9181, 0.8826], ["Ti", 0.1388, 0.8099, 0.8676], ["O", 0.8782, 0.3455, 0.4481], ["O", 0.6199, 0.7337, 0.6255], ["Ti", 0.6804, 0.4308, 0.5285], ["Ti", 0.446, 0.554, 0.8714], ["Ti", 0.9937, 0.4476, 0.5705], ["Al", 0.8751, 0.8629, 0.4923], ["Ti", 0.8209, 0.8212, 0.869], ["O", 0.987, 0.4499, 0.6259], ["O", 0.1156, 0.969, 0.8821], ["Ti", 0.5116, 0.7255, 0.4941], ["O", 0.8542, 0.8619, 0.4395], ["O", 0.5258, 0.451, 0.7552], ["O", 0.312, 0.1824, 0.5271], ["O", 0.771, 0.9469, 0.5167], ["O", 0.5594, 0.3273, 0.5458], ["Ti", 0.409, 0.5199, 0.7914], ["O", 0.4146, 0.8115, 0.4609], ["Ti", 0.328, 0.9112, 0.8107], ["O", 0.7192, 0.1951, 0.8908], ["O", 0.1012, 0.423, 0.9365], ["O", 0.7493, 0.0993, 0.6726], ["O", 0.7387, 0.4006, 0.7138], ["Al", 0.8477, 0.5675, 0.9189], ["O", 0.9064, 0.4726, 0.8797], ["O", 0.2991, 0.129, 0.6568], ["O", 0.6315, 0.4292, 0.4776], ["O", 0.535, 0.4913, 0.8347], ["O", 0.173, 0.7252, 0.488], ["Al", 0.457, 0.3981, 0.9389], ["O", 0.5036, 0.9784, 0.6826], ["O", 0.315, 0.8646, 0.8738], ["Al", 0.5484, 0.7055, 0.7486], ["O", 0.4502, 0.0373, 0.8961], ["Al", 0.6348, 0.8925, 0.8098], ["O", 0.8717, 0.1823, 0.5059], ["Ti", 0.8454, 0.6459, 0.7396], ["Ti", 0.9954, 0.8734, 0.618], ["Ti", 0.9654, 0.3065, 0.4965], ["O", 0.3348, 0.1882, 0.73], ["Al", 0.4989, 0.9644, 0.7356], ["O", 0.1712, 0.6781, 0.8967], ["Al", 0.5975, 0.111, 0.6799], ["O", 0.446, 0.5827, 0.4874], ["Ti", 0.7287, 0.0944, 0.5111], ["O", 0.6837, 0.3173, 0.6207], ["O", 0.7199, 0.1132, 0.9685], ["Ti", 0.2814, 0.0486, 0.8915], ["O", 0.9454, 0.3152, 0.7976], ["O", 0.3253, 0.3406, 0.8021], ["O", 0.9619, 0.644, 0.9489], ["O", 0.3391, 0.3582, 0.464]]}, "structure_after_r2scan": {"lattice_angstrom": [[11.336, 0.0, 0.0], [0.0, 11.336, 0.0], [0.0, 0.0, 32.768]], "sites_fractional": [["Ga", 0.9818, 0.9646, 0.4272], ["Ga", 0.2471, 0.2792, 0.4259], ["Ga", 0.9709, 0.4762, 0.4246], ["Ga", 0.2753, 0.7464, 0.4413], ["Ga", 0.5364, 0.0437, 0.4437], ["Ga", 0.7567, 0.2522, 0.4275], ["Ga", 0.4942, 0.4529, 0.4507], ["Ga", 0.7375, 0.7646, 0.4192], ["As", 0.1186, 0.3843, 0.3814], ["As", 0.3753, 0.127, 0.3957], ["As", 0.1387, 0.8631, 0.3918], ["As", 0.378, 0.6062, 0.395], ["As", 0.6145, 0.371, 0.3907], ["As", 0.8802, 0.1182, 0.3878], ["As", 0.6025, 0.8952, 0.3883], ["As", 0.8629, 0.6212, 0.3862], ["Ga", 0.9981, 0.245, 0.3441], ["Ga", 0.2514, 0.9984, 0.3481], ["Ga", 0.004, 0.7489, 0.3467], ["Ga", 0.2562, 0.5092, 0.3447], ["Ga", 0.4952, 0.2459, 0.3467], ["Ga", 0.7479, 0.9995, 0.3455], ["Ga", 0.4862, 0.7428, 0.3487], ["Ga", 0.74, 0.4924, 0.345], ["As", 0.125, 0.125, 0.3027], ["As", 0.375, 0.375, 0.3027], ["As", 0.125, 0.625, 0.3027], ["As", 0.375, 0.875, 0.3027], ["As", 0.625, 0.125, 0.3027], ["As", 0.875, 0.375, 0.3027], ["As", 0.625, 0.625, 0.3027], ["As", 0.875, 0.875, 0.3027], ["Ga", 0.0, 0.0, 0.2595], ["Ga", 0.25, 0.25, 0.2595], ["Ga", 0.0, 0.5, 0.2595], ["Ga", 0.25, 0.75, 0.2595], ["Ga", 0.5, 0.0, 0.2595], ["Ga", 0.75, 0.25, 0.2595], ["Ga", 0.5, 0.5, 0.2595], ["Ga", 0.75, 0.75, 0.2595], ["As", 0.125, 0.375, 0.2162], ["As", 0.375, 0.125, 0.2162], ["As", 0.125, 0.875, 0.2162], ["As", 0.375, 0.625, 0.2162], ["As", 0.625, 0.375, 0.2162], ["As", 0.875, 0.125, 0.2162], ["As", 0.625, 0.875, 0.2162], ["As", 0.875, 0.625, 0.2162], ["Ga", 0.0, 0.25, 0.173], ["Ga", 0.25, 0.0, 0.173], ["Ga", 0.0, 0.75, 0.173], ["Ga", 0.25, 0.5, 0.173], ["Ga", 0.5, 0.25, 0.173], ["Ga", 0.75, 0.0, 0.173], ["Ga", 0.5, 0.75, 0.173], ["Ga", 0.75, 0.5, 0.173], ["As", 0.125, 0.125, 0.1297], ["As", 0.375, 0.375, 0.1297], ["As", 0.125, 0.625, 0.1297], ["As", 0.375, 0.875, 0.1297], ["As", 0.625, 0.125, 0.1297], ["As", 0.875, 0.375, 0.1297], ["As", 0.625, 0.625, 0.1297], ["As", 0.875, 0.875, 0.1297], ["Ga", 0.0078, 0.9928, 0.0853], ["Ga", 0.2483, 0.2489, 0.0853], ["Ga", 0.0058, 0.4961, 0.0867], ["Ga", 0.2483, 0.7523, 0.0846], ["Ga", 0.4969, 0.0031, 0.0862], ["Ga", 0.7558, 0.2442, 0.0878], ["Ga", 0.5039, 0.5015, 0.0885], ["Ga", 0.748, 0.7515, 0.0868], ["As", 0.1218, 0.3719, 0.0407], ["As", 0.3675, 0.1179, 0.0402], ["As", 0.1239, 0.869, 0.0357], ["As", 0.3884, 0.6328, 0.0455], ["As", 0.6343, 0.3767, 0.0466], ["As", 0.8811, 0.1213, 0.0452], ["As", 0.6302, 0.8867, 0.0436], ["As", 0.8771, 0.6227, 0.0458], ["Ga", 0.9969, 0.2356, 0.9964], ["Ga", 0.2096, 0.0321, 0.993], ["Ga", 0.9673, 0.7537, 0.9963], ["Ga", 0.284, 0.4802, 0.009], ["Ga", 0.4947, 0.2621, 0.0087], ["Ga", 0.7873, 0.974, 0.0014], ["Ga", 0.5212, 0.7533, 0.0012], ["Ga", 0.7368, 0.5201, 0.0037], ["Ti", 0.7389, 0.2159, 0.9404], ["O", 0.6166, 0.533, 0.5546], ["O", 0.5416, 0.1023, 0.6285], ["Ti", 0.4688, 0.4432, 0.5708], ["O", 0.6781, 0.1364, 0.4615], ["O", 0.6857, 0.6082, 0.7591], ["O", 0.3701, 0.9421, 0.7528], ["Ti", 0.4946, 0.7178, 0.598], ["O", 0.2936, 0.6011, 0.6635], ["O", 0.243, 0.5912, 0.97], ["O", 0.4481, 0.3131, 0.6085], ["Ti", 0.7733, 0.6729, 0.6469], ["O", 0.6942, 0.282, 0.7889], ["O", 0.2807, 0.9249, 0.6775], ["O", 0.0526, 0.0799, 0.8114], ["Ti", 0.0262, 0.1788, 0.7716], ["O", 0.0987, 0.3436, 0.5407], ["Ti", 0.9747, 0.451, 0.8188], ["Ti", 0.2801, 0.328, 0.7476], ["O", 0.9798, 0.9948, 0.6505], ["Ti", 0.1338, 0.563, 0.9347], ["Ti", 0.6555, 0.3878, 0.671], ["O", 0.1979, 0.7802, 0.8084], ["Ti", 0.4012, 0.5389, 0.6962], ["Ti", 0.365, 0.0266, 0.5297], ["O", 0.5535, 0.6763, 0.8781], ["O", 0.6094, 0.0825, 0.7383], ["O", 0.7073, 0.0345, 0.8133], ["O", 0.9927, 0.7622, 0.8598], ["O", 0.0896, 0.54, 0.795], ["O", 0.953, 0.7484, 0.5069], ["O", 0.6329, 0.6402, 0.9882], ["O", 0.4514, 0.6713, 0.7858], ["Ti", 0.727, 0.1419, 0.7707], ["O", 0.7865, 0.5032, 0.6487], ["O", 0.7911, 0.7073, 0.6997], ["O", 0.3947, 0.8087, 0.6296], ["O", 0.6079, 0.8477, 0.759], ["Ti", 0.0961, 0.8764, 0.5137], ["O", 0.7665, 0.5082, 0.9483], ["O", 0.8676, 0.8598, 0.9748], ["Ti", 0.2508, 0.7567, 0.6703], ["Ti", 0.2582, 0.0521, 0.7151], ["O", 0.3024, 0.5092, 0.7467], ["O", 0.0268, 0.9776, 0.4812], ["O", 0.4066, 0.3739, 0.891], ["O", 0.784, 0.6864, 0.9017], ["Ti", 0.6654, 0.4415, 0.7708], ["Ti", 0.9225, 0.4253, 0.6702], ["O", 0.3399, 0.4276, 0.54], ["O", 0.279, 0.9932, 0.945], ["O", 0.1053, 0.139, 0.9758], ["Ti", 0.0174, 0.3274, 0.902], ["O", 0.9365, 0.2634, 0.6764], ["Ti", 0.2834, 0.3199, 0.8563], ["O", 0.3301, 0.3656, 0.6897], ["O", 0.1237, 0.7755, 0.6395], ["O", 0.0659, 0.5855, 0.5537], ["Ti", 0.4977, 0.8556, 0.888], ["O", 0.8846, 0.9765, 0.869], ["O", 0.5311, 0.4757, 0.6645], ["Ti", 0.2547, 0.3185, 0.5121], ["Ti", 0.6341, 0.6468, 0.9291], ["O", 0.3914, 0.3761, 0.983], ["O", 0.504, 0.8766, 0.8277], ["O", 0.05, 0.8992, 0.5669], ["Ti", 0.4035, 0.9786, 0.6387], ["O", 0.1309, 0.3714, 0.8605], ["Ti", 0.4116, 0.2606, 0.6606], ["Al", 0.0247, 0.0457, 0.863], ["Al", 0.0538, 0.6318, 0.5027], ["O", 0.9681, 0.7244, 0.7616], ["O", 0.1329, 0.2683, 0.4704], ["O", 0.4778, 0.6759, 0.7064], ["O", 0.5026, 0.7735, 0.5459], ["O", 0.3819, 0.0033, 0.5841], ["O", 0.4938, 0.0217, 0.4968], ["O", 0.776, 0.7865, 0.817], ["O", 0.8791, 0.1273, 0.7466], ["O", 0.4258, 0.5761, 0.597], ["O", 0.1919, 0.7303, 0.7228], ["Ti", 0.9163, 0.1063, 0.6856], ["O", 0.3004, 0.0103, 0.8269], ["Ti", 0.1195, 0.6824, 0.7688], ["O", 0.5458, 0.5077, 0.9252], ["O", 0.8913, 0.2826, 0.9527], ["O", 0.8724, 0.4136, 0.538], ["O", 0.8834, 0.757, 0.6195], ["O", 0.6916, 0.7425, 0.4758], ["O", 0.1309, 0.2991, 0.7514], ["Ti", 0.6057, 0.2149, 0.5928], ["O", 0.0123, 0.178, 0.8892], ["O", 0.5327, 0.7828, 0.9435], ["O", 0.1047, 0.0808, 0.7239], ["Al", 0.7417, 0.0408, 0.8676], ["O", 0.0302, 0.5011, 0.476], ["O", 0.9534, 0.5245, 0.7122], ["O", 0.3491, 0.5415, 0.8431], ["O", 0.5587, 0.2485, 0.6863], ["O", 0.5794, 0.2702, 0.9561], ["O", 0.7028, 0.1297, 0.5601], ["O", 0.8473, 0.5046, 0.7909], ["O", 0.2744, 0.1773, 0.8788], ["O", 0.2473, 0.936, 0.5128], ["O", 0.6747, 0.9009, 0.8757], ["Ti", 0.1551, 0.7868, 0.8645], ["O", 0.8853, 0.3462, 0.4478], ["O", 0.6348, 0.717, 0.6253], ["Ti", 0.6965, 0.4226, 0.5288], ["Ti", 0.4876, 0.5265, 0.8683], ["Ti", 0.0078, 0.4519, 0.5699], ["Al", 0.8264, 0.8195, 0.491], ["Ti", 0.84, 0.8085, 0.865], ["O", 0.0124, 0.4466, 0.6255], ["O", 0.1324, 0.9456, 0.8809], ["Ti", 0.5231, 0.7292, 0.4924], ["O", 0.8566, 0.8631, 0.4397], ["O", 0.5173, 0.4494, 0.7493], ["O", 0.3111, 0.1817, 0.5268], ["O", 0.7851, 0.9434, 0.5176], ["O", 0.5791, 0.3187, 0.5474], ["Ti", 0.4104, 0.5195, 0.7899], ["O", 0.4178, 0.8062, 0.461], ["Ti", 0.3475, 0.8823, 0.8077], ["O", 0.7312, 0.1815, 0.8875], ["O", 0.1078, 0.402, 0.9403], ["O", 0.7659, 0.0868, 0.6748], ["O", 0.7361, 0.3994, 0.7192], ["Al", 0.8765, 0.57, 0.9185], ["O", 0.9306, 0.4681, 0.8807], ["O", 0.3232, 0.1233, 0.6611], ["O", 0.6465, 0.4182, 0.478], ["O", 0.5651, 0.4752, 0.824], ["O", 0.1672, 0.7281, 0.4849], ["Al", 0.4764, 0.3751, 0.938], ["O", 0.521, 0.9644, 0.6829], ["O", 0.332, 0.834, 0.8752], ["Al", 0.5639, 0.6994, 0.7496], ["O", 0.4659, 0.0048, 0.8977], ["Al", 0.6525, 0.8805, 0.8121], ["O", 0.8967, 0.1857, 0.5054], ["Ti", 0.8563, 0.6211, 0.7435], ["Ti", 0.0048, 0.8638, 0.6185], ["Ti", 0.9844, 0.3137, 0.4945], ["O", 0.3357, 0.1763, 0.7372], ["Al", 0.517, 0.9533, 0.7358], ["O", 0.1769, 0.6488, 0.8908], ["Al", 0.6128, 0.0965, 0.6794], ["O", 0.4765, 0.5836, 0.4838], ["Ti", 0.7612, 0.0938, 0.5114], ["O", 0.7002, 0.3009, 0.6233], ["O", 0.7332, 0.0773, 0.962], ["Ti", 0.2991, 0.0158, 0.892], ["O", 0.961, 0.2994, 0.8039], ["O", 0.3335, 0.3378, 0.8024], ["O", 0.9902, 0.6358, 0.9502], ["O", 0.3501, 0.3598, 0.4621]]}, "definitions": "The barrier for holes is the channel's valence edge less the insulator's, and that for electrons is the insulator's conduction edge less the channel's. By our own rule, the glass's valence edge passes over one filled level for every 20 anions, which in oxides usually puts it 0.2 to 0.7 eV under the highest, and with nitrogen can put it further. Its conduction edge passes over up to as many empty levels that are spread over fewer than ten atoms.", "run_times": ["r²SCAN and HSE06 on the channel's crystal in our DFT code (8 atoms): 46 s on 16 vCPUs (Intel Xeon).", "melt, quench and vibrations of the glass with PET-MAD, 6 runs (116 atoms): 2,775 to 2,867 s each on 4 vCPUs (AMD EPYC).", "r²SCAN relaxation of the glass in our DFT code, 6 runs (116 atoms): 217 to 786 s each on 16 vCPUs (AMD EPYC, Intel Xeon).", "levels of the glass in our DFT code, once with HSE06 and twice with dielectric-dependent PBE0, 6 runs (116 atoms): 371 to 501 s each on 16 vCPUs (AMD EPYC, Intel Xeon).", "melt and quench of the insulator on the channel with PET-MAD, 10 runs (245 atoms): 819 to 1,539 s each on 16 vCPUs (AMD EPYC, Intel Xeon).", "r²SCAN relaxation of the stack in our DFT code, 10 runs (245 atoms): 288 to 1,048 s each on 16 vCPUs (AMD EPYC, Intel Xeon)."]}